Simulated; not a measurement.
{"formula": "RbGdFeO3", "space_group": "P2_1/m", "property": "band gap", "method": {"name": "HSE06, without phonons or spin–orbit coupling", "program": "dft", "known_error": "In our tests on 44 magnetic insulators of 3d metals, HSE06 missed the measured gap, mostly an edge of absorption, by 0.7 eV on average, and was usually too wide."}, "notes": ["Whether the gap is direct is judged in the zone of the magnetic cell, which is twice as large as the crystal's primitive cell and folds its bands.", "HSE06 with spin–orbit coupling isn't set up here for magnets.", "The remaining notes are on the crystal's structure and ground state.", "r²SCAN+U can choose the wrong magnetic order, or give one to a crystal that really has none.", "With a U, an order of the d orbitals can distort a crystal far more than it really does."], "caution": "The crystal's structure or ground state is in some doubt; see the notes after the results.", "values": {"band_gap_eV": 2.5, "gap_type": "direct", "least_direct_gap_eV": 2.5, "band_gap_with_spin_orbit_eV": null, "sizes_of_the_largest_moments_within_atomic_spheres_μB": {"Gd": 6.87, "Fe": 3.21}}, "structure": {"cell": {"a": 3.578, "b": 9.343, "c": 6.636, "beta": 105.52}, "sites": [["Rb", "2e", 0.2565, 0.25, 0.5174], ["Gd", "2a", 0, 0, 0], ["Fe", "2e", 0.5301, 0.25, 0.0536], ["O", "2e", 0.9434, 0.25, 0.8978], ["O", "4f", 0.3981, 0.569, 0.7919]], "relaxed_in": "r²SCAN+U (U = 2.5 eV on Fe)", "starting_structure": "a calculated one from the Open Quantum Materials Database"}, "ground_state": {"method": "r²SCAN+U", "program": "dft", "energy_above_hull_meV_per_atom": 186, "band_gap_eV": 1.97, "magnetic_order": "antiferromagnetic", "kind_of_order_is_decided_in_this_method": false}, "notes_on_the_results": {"notes": ["The remaining notes are on the crystal's structure and ground state.", "The crystal's structure is within 0.1 Å of space group Cmcm.", "The crystal's relaxation began in space group Cmcm with 12 atoms in the primitive cell, and didn't keep that symmetry.", "Started from a learned potential's guess instead, DFT relaxes the crystal into another form, with space group Cmcm and 18.02 Å³ per atom, which is 50 meV per atom lower, and which the energy above the hull doesn't count.", "The lowest calculated mixture of competing phases rests on the fitted energy of Fe, with which that metal's compounds are usually off by 0.1 eV for each of its atoms, and seldom by over 0.3. Alloys and other metal-rich compounds of Fe are left out in r²SCAN+U, and one of them might lower the mixture."]}, "run_times": {"this_property": ["HSE06 single point with band energies (24 atoms, 20 k-points, bands at 7 k-points, spin-polarised): 34 s on 16 vCPUs (AMD EPYC)."]}}